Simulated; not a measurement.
{"material": "LaB₆ on InAlAs₂(110)", "family": "metallic compounds on III–V and II–VI semiconductors", "design": {"semiconductor": "InAlAs2", "face": "(110)", "contact": "LaB6"}, "name": "LaB₆ on InAlAs₂(110)", "semiconductor": "InAlAs2", "semiconductor_face": "(110)", "contact": "LaB6", "contact_structure": "relaxed from COD 2104747", "contact_space_group": "Pm-3m", "spin": "none, so any magnetic order is left out", "terminating_element": null, "segregated_element": null, "method": "Periodic cells of alternating semiconductor and contact, each with two interfaces and its own orientation of the contact, which takes the strain. The learned potential PET-MAD chose each cell's endings and arrangement. Our DFT code then relaxed all but the semiconductor's middle in r²SCAN (PAW, 480 eV). A barrier joins r²SCAN's Fermi level to the bulk's HSE06 band edges through the electrostatic potential in that middle, with spin–orbit coupling in the valence edge. It and the interface energy are means of the cell's two interfaces. The interface energy is against the bulk semiconductor and the strained contact, whose strain energy is the learned potential's, at the chemical potentials given, which are in the middle of any range that is left free, and against the pure element for any added atoms. That with no reservoir has each cell at the potentials that favour it least, of those that the two crystals allow with the difference between the two mixed elements held as given. A relaxation has settled once its forces are under 0.12 eV/Å and the next step promises under 0.03 eV, or once they are under 0.35 eV/Å and two steps have gained under 0.03 eV.", "check_against_measurements": {"summary": "This method failed its comparison with measurements on such contacts. Against 47 published barriers of cleanly laid contacts on III–V crystals, nearly all pure metals and two on an antimony-covered face, it was 0.30 eV off (root mean square), and 0.19 eV too low on average. The difference between two contacts on one crystal was 0.22 eV off, which is worse than the 0.17 eV of predicting none, though the difference between two semiconductors under one metal did beat that. These compounds, the ordered alloys and interface energies are unchecked. So these values are this method's, and aren't known to be a real contact's.", "properties": {}}, "notes": ["arsenic's chemical potential is against its layers as r²SCAN relaxed them, which lie much further apart than in grey arsenic", "every interface is clean and at 0 K; the search lets the outer 3 to 4 Å of each crystal mix, which for a reactive metal can take up most or all of the contact, as that may be only 11 Å thick", "the search is short and can miss the lowest arrangement, and the barriers have no image lowering or band bending", "the k-mesh is shifted to leave out the zone's centre, so states at a band's very edge aren't sampled; a negative barrier means that the Fermi level lies in the band, and its size is rough", "VASP supplied the band edges' small steps from the k-mesh to the true extrema, and the spin–orbit shift", "the two mixed elements' chemical potentials differ as the energies of formation of InAs and AlAs do, or as nearly as the contact allows", "InAlAs₂ is an ordered crystal, which stands for the alloy with equal parts"], "caution": "Some of these results are doubtful; see the notes after them.", "electron_barrier_eV": 0.82, "hole_barrier_eV": 0.54, "hse06_band_gap_eV": 1.36, "interface_energy_J_per_m2": 1.17, "interface_energy_with_no_reservoir_J_per_m2": 2.08, "values_are": "means over the cells", "cells_without_a_result": 0, "barrier_standard_error_eV": 0.27, "barrier_standard_error_is": "from these cells' scatter", "chemical_potentials_against_the_elements_eV": {"In": -0.37, "Al": -0.85, "As": -0.37, "La": -2.2, "B": -0.37}, "cells": [{"contact_face": "(100)", "contact_strains_percent": [6.1, 0.5], "area_angstrom2": 73.6, "formula": "Al19As45B72In20La16", "electron_barrier_eV": 0.55, "hole_barrier_eV": 0.81, "interface_energy_J_per_m2": 1.01, "rough_electron_barriers_at_the_semiconductors_upper_and_lower_faces_from_the_field_in_its_middle_eV": [0.32, 0.78], "k_mesh": [4, 2, 1], "largest_force_eV_per_angstrom": 0.063, "relaxation_settled": true, "thickest_mixed_layer_angstrom": 0.0, "contact_atoms": 88, "contact_atoms_over_3.6_angstrom_from_the_semiconductors": 46, "structure_from_the_learned_potential": {"lattice_angstrom": [[0.0, 5.901, 0.0], [-12.467, 0.0, 0.0], [-2.895, -0.964, 43.295]], "species": ["B", "B", "B", "B", "B", "B", "B", "B", "B", "B", "B", "B", "B", "B", "B", "B", "B", "B", "B", "B", "La", "La", "La", "La", "As", "As", "As", "In", "As", "As", "In", "As", "As", "Al", "Al", "As", "Al", "In", "As", "As", "In", "As", "In", "Al", "Al", "Al", "As", "As", "As", "As", "As", "As", "In", "In", "In", "Al", "As", "Al", "As", "Al", "As", "As", "As", "As", "In", "In", "In", "Al", "As", "Al", "As", "Al", "As", "As", "As", "As", "In", "In", "In", "Al", "As", "Al", "As", "Al", "As", "As", "As", "In", "As", "In", "In", "Al", "Al", "As", "Al", "As", "As", "As", "As", "In", "As", "In", "In", "Al", "As", "As", "As", "As", "La", "La", "La", "La", "B", "B", "B", "B", "B", "B", "B", "B", "B", "B", "B", "B", "B", "B", "B", "B", "B", "B", "B", "B", "B", "B", "B", "B", "La", "La", "La", "La", "B", "B", "B", "B", "B", "B", "B", "B", "B", "B", "B", "B", "B", "B", "B", "B", "B", "B", "B", "B", "B", "B", "B", "B", "La", "La", "La", "La", "B", "B", "B", "B"], "cartesian_positions_angstrom": [[-7.451, 3.844, -17.927], [-6.166, 5.016, -17.925], [-7.457, 2.054, -17.919], [-10.59, 5.012, -17.902], [-9.289, 3.838, -17.925], [-12.43, 0.882, -17.864], [-9.287, 2.058, -17.909], [-6.165, 0.881, -17.906], [-4.34, 0.885, -17.869], [-12.439, 5.001, -17.859], [-10.597, 0.879, -17.879], [-4.33, 5.014, -17.849], [-1.245, 2.051, -17.789], [-3.069, 2.051, -17.789], [-1.251, 3.826, -17.785], [-3.06, 3.833, -17.774], [-8.342, 2.968, -16.698], [-11.528, 5.874, -16.654], [-5.267, 5.894, -16.665], [-2.165, 2.904, -16.52], [-5.355, 2.99, -16.031], [-2.053, 5.894, -15.984], [-11.365, 3.032, -15.942], [-8.504, 5.901, -15.94], [-8.572, 2.836, -14.704], [-11.47, 0.269, -14.661], [-5.512, 0.266, -14.682], [-2.159, 2.992, -14.01], [-12.379, 4.313, -13.358], [-4.432, 4.419, -13.346], [-7.141, 3.764, -12.608], [-2.048, 1.415, -11.763], [-10.28, 1.361, -11.698], [-4.193, 6.047, -11.422], [-12.338, 5.929, -11.407], [-6.317, 1.463, -11.402], [-8.295, 5.896, -11.159], [-2.079, 2.977, -9.535], [-12.443, 4.533, -9.384], [-4.146, 4.619, -9.388], [-10.389, 2.817, -9.491], [-8.34, 4.483, -9.173], [-6.205, 2.963, -9.236], [-0.011, 5.888, -7.293], [-4.112, 5.914, -7.271], [-8.354, 5.925, -7.214], [-2.068, 1.399, -7.369], [-10.422, 1.359, -7.282], [-6.218, 1.308, -7.225], [-8.311, 4.554, -5.194], [-4.156, 4.554, -5.194], [0.0, 4.554, -5.194], [-10.389, 2.951, -5.194], [-6.233, 2.951, -5.194], [-2.078, 2.951, -5.194], [-8.311, 0.0, -3.117], [-10.389, 1.348, -3.117], [-4.156, 0.0, -3.117], [-6.233, 1.348, -3.117], [0.0, 0.0, -3.117], [-2.078, 1.348, -3.117], [-8.311, 4.554, -1.039], [-4.156, 4.554, -1.039], [0.0, 4.554, -1.039], [-10.389, 2.951, -1.039], [-6.233, 2.951, -1.039], [-2.078, 2.951, -1.039], [-8.311, 0.0, 1.039], [-10.389, 1.348, 1.039], [-4.156, 0.0, 1.039], [-6.233, 1.348, 1.039], [0.0, 0.0, 1.039], [-2.078, 1.348, 1.039], [-8.311, 4.554, 3.117], [-4.156, 4.554, 3.117], [0.0, 4.554, 3.117], [-10.389, 2.951, 3.117], [-6.233, 2.951, 3.117], [-2.078, 2.951, 3.117], [-8.311, 0.0, 5.194], [-10.389, 1.348, 5.194], [-4.156, 0.0, 5.194], [-6.233, 1.348, 5.194], [0.0, 0.0, 5.194], [-2.078, 1.348, 5.194], [-12.4, 4.49, 7.166], [-4.226, 4.509, 7.212], [-2.093, 3.018, 7.194], [-8.312, 4.602, 7.393], [-10.32, 2.893, 7.339], [-6.295, 2.899, 7.339], [-0.019, 5.904, 9.127], [-4.144, 5.836, 9.246], [-2.103, 1.305, 9.16], [-8.315, 5.913, 9.541], [-6.2, 1.324, 9.52], [-10.419, 1.367, 9.549], [-0.207, 4.641, 11.162], [-4.022, 4.615, 11.366], [-2.081, 2.769, 11.391], [-8.309, 4.322, 11.625], [-10.64, 3.057, 11.625], [-6.053, 2.863, 11.681], [-2.075, 6.056, 12.123], [-11.151, 1.714, 13.881], [-4.738, 1.9, 13.893], [-7.609, 5.17, 13.886], [-1.646, 4.736, 14.088], [-4.744, 4.876, 15.036], [-1.767, 1.905, 15.123], [-8.069, 1.969, 15.215], [-11.282, 4.913, 15.268], [-8.202, 4.899, 15.863], [-5.046, 1.987, 15.902], [-11.219, 2.012, 15.905], [-1.893, 4.937, 16.02], [-7.238, 5.81, 17.078], [-5.948, 1.081, 17.112], [-5.948, 2.881, 17.114], [-7.238, 4.047, 17.106], [-9.056, 5.827, 17.105], [-9.062, 4.036, 17.112], [-4.121, 1.092, 17.137], [-12.149, 1.088, 17.145], [-4.117, 2.862, 17.149], [-10.33, 1.093, 17.136], [-12.162, 2.863, 17.152], [-10.326, 2.867, 17.142], [-2.822, 5.826, 17.185], [-2.816, 4.03, 17.195], [-0.972, 5.816, 17.211], [-0.982, 4.036, 17.213], [-8.147, 4.932, 18.33], [-5.054, 1.976, 18.362], [-11.233, 1.977, 18.364], [-1.91, 4.932, 18.421], [-1.901, 1.979, 19.237], [-11.234, 4.928, 19.272], [-8.103, 1.979, 19.243], [-5.003, 4.927, 19.184], [-1.925, 4.934, 20.078], [-11.259, 1.979, 20.033], [-8.14, 4.935, 20.015], [-5.038, 1.979, 20.053], [-2.835, 5.82, 21.297], [-12.175, 2.867, 21.268], [-9.051, 5.818, 21.26], [-5.943, 2.87, 21.286], [-2.834, 4.045, 21.297], [-12.175, 1.095, 21.27], [-9.051, 4.046, 21.26], [-5.943, 1.094, 21.29], [-1.01, 5.816, 21.298], [-10.349, 2.864, 21.265], [-7.231, 5.816, 21.259], [-4.127, 2.865, 21.298], [-1.01, 4.047, 21.3], [-10.348, 1.097, 21.268], [-7.231, 4.048, 21.259], [-4.128, 1.098, 21.302], [-1.933, 4.932, 22.53], [-11.26, 1.98, 22.494], [-8.128, 4.93, 22.495], [-5.047, 1.984, 22.555], [-1.909, 1.972, 23.314], [-11.238, 4.929, 23.284], [-8.11, 1.976, 23.262], [-5.017, 4.932, 23.294], [-1.962, 4.933, 24.195], [-11.268, 1.98, 24.157], [-8.112, 4.933, 24.17], [-5.055, 1.982, 24.267]]}, "structure_relaxed_in_r2scan": {"lattice_angstrom": [[0.0, 5.901, 0.0], [-12.467, 0.0, 0.0], [-2.874, -0.961, 43.318]], "species": ["B", "B", "B", "B", "B", "B", "B", "B", "B", "B", "B", "B", "B", "B", "B", "B", "B", "B", "B", "B", "La", "La", "La", "La", "As", "As", "As", "In", "As", "As", "In", "As", "As", "Al", "Al", "As", "Al", "In", "As", "As", "In", "As", "In", "Al", "Al", "Al", "As", "As", "As", "As", "As", "As", "In", "In", "In", "Al", "As", "Al", "As", "Al", "As", "As", "As", "As", "In", "In", "In", "Al", "As", "Al", "As", "Al", "As", "As", "As", "As", "In", "In", "In", "Al", "As", "Al", "As", "Al", "As", "As", "As", "In", "As", "In", "In", "Al", "Al", "As", "Al", "As", "As", "As", "As", "In", "As", "In", "In", "Al", "As", "As", "As", "As", "La", "La", "La", "La", "B", "B", "B", "B", "B", "B", "B", "B", "B", "B", "B", "B", "B", "B", "B", "B", "B", "B", "B", "B", "B", "B", "B", "B", "La", "La", "La", "La", "B", "B", "B", "B", "B", "B", "B", "B", "B", "B", "B", "B", "B", "B", "B", "B", "B", "B", "B", "B", "B", "B", "B", "B", "La", "La", "La", "La", "B", "B", "B", "B"], "cartesian_positions_angstrom": [[-7.468, 3.845, -17.95], [-6.204, 5.007, -17.942], [-7.471, 2.038, -17.941], [-10.575, 5.003, -17.913], [-9.305, 3.839, -17.944], [-12.433, 0.891, -17.899], [-9.301, 2.042, -17.921], [-6.196, 0.877, -17.915], [-4.352, 0.894, -17.911], [-12.437, 4.993, -17.88], [-10.582, 0.876, -17.884], [-4.349, 4.998, -17.886], [-1.24, 2.043, -17.827], [-3.079, 2.042, -17.836], [-1.247, 3.839, -17.819], [-3.071, 3.842, -17.821], [-8.354, 2.961, -16.709], [-11.525, 5.867, -16.662], [-5.275, 5.881, -16.682], [-2.168, 2.912, -16.537], [-5.39, 3.014, -16.026], [-2.12, 5.918, -15.99], [-11.403, 3.008, -15.98], [-8.425, 5.898, -15.926], [-8.546, 2.88, -14.725], [-11.538, 0.267, -14.667], [-5.393, 0.296, -14.689], [-2.133, 3.025, -14.009], [-12.297, 4.279, -13.334], [-4.475, 4.383, -13.327], [-7.165, 3.797, -12.594], [-2.055, 1.398, -11.774], [-10.292, 1.387, -11.7], [-4.203, 6.036, -11.417], [-12.343, 5.934, -11.412], [-6.313, 1.48, -11.418], [-8.296, 5.911, -11.166], [-2.078, 2.969, -9.54], [-12.444, 4.533, -9.379], [-4.138, 4.614, -9.378], [-10.383, 2.822, -9.497], [-8.349, 4.489, -9.169], [-6.213, 2.971, -9.257], [-0.006, 5.887, -7.292], [-4.115, 5.917, -7.271], [-8.346, 5.93, -7.216], [-2.064, 1.398, -7.365], [-10.42, 1.366, -7.284], [-6.216, 1.322, -7.233], [-8.311, 4.554, -5.194], [-4.156, 4.554, -5.194], [0.0, 4.554, -5.194], [-10.389, 2.951, -5.194], [-6.233, 2.951, -5.194], [-2.078, 2.951, -5.194], [-8.311, 0.0, -3.117], [-10.389, 1.348, -3.117], [-4.156, 0.0, -3.117], [-6.233, 1.348, -3.117], [0.0, 0.0, -3.117], [-2.078, 1.348, -3.117], [-8.311, 4.554, -1.039], [-4.156, 4.554, -1.039], [0.0, 4.554, -1.039], [-10.389, 2.951, -1.039], [-6.233, 2.951, -1.039], [-2.078, 2.951, -1.039], [-8.311, 0.0, 1.039], [-10.389, 1.348, 1.039], [-4.156, 0.0, 1.039], [-6.233, 1.348, 1.039], [0.0, 0.0, 1.039], [-2.078, 1.348, 1.039], [-8.311, 4.554, 3.117], [-4.156, 4.554, 3.117], [0.0, 4.554, 3.117], [-10.389, 2.951, 3.117], [-6.233, 2.951, 3.117], [-2.078, 2.951, 3.117], [-8.311, 0.0, 5.194], [-10.389, 1.348, 5.194], [-4.156, 0.0, 5.194], [-6.233, 1.348, 5.194], [0.0, 0.0, 5.194], [-2.078, 1.348, 5.194], [-12.393, 4.48, 7.155], [-4.242, 4.491, 7.187], [-2.093, 3.03, 7.187], [-8.313, 4.603, 7.404], [-10.314, 2.884, 7.354], [-6.308, 2.879, 7.36], [-0.022, 5.892, 9.121], [-4.153, 5.829, 9.215], [-2.107, 1.298, 9.109], [-8.317, 5.895, 9.581], [-6.201, 1.326, 9.542], [-10.426, 1.367, 9.558], [-0.259, 4.61, 11.136], [-4.0, 4.598, 11.311], [-2.098, 2.708, 11.383], [-8.315, 4.286, 11.673], [-10.673, 3.059, 11.662], [-6.029, 2.888, 11.73], [-2.096, 6.032, 12.178], [-11.191, 1.682, 13.892], [-4.727, 1.855, 13.912], [-7.604, 5.28, 13.88], [-1.648, 4.682, 14.093], [-4.785, 4.856, 15.103], [-1.789, 1.893, 15.183], [-8.152, 1.985, 15.261], [-11.263, 4.887, 15.272], [-8.152, 4.91, 15.857], [-5.027, 1.971, 15.915], [-11.224, 1.996, 15.907], [-1.887, 4.924, 16.023], [-7.204, 5.812, 17.104], [-5.928, 1.063, 17.146], [-5.927, 2.869, 17.136], [-7.201, 4.03, 17.126], [-9.042, 5.83, 17.125], [-9.044, 4.028, 17.115], [-4.094, 1.072, 17.16], [-12.152, 1.074, 17.165], [-4.084, 2.853, 17.179], [-10.313, 1.076, 17.155], [-12.16, 2.86, 17.164], [-10.315, 2.873, 17.149], [-2.815, 5.811, 17.198], [-2.807, 4.012, 17.22], [-0.952, 5.811, 17.229], [-0.964, 4.02, 17.227], [-8.124, 4.921, 18.355], [-5.035, 1.963, 18.393], [-11.218, 1.97, 18.384], [-1.896, 4.921, 18.443], [-1.889, 1.977, 19.267], [-11.219, 4.924, 19.201], [-8.153, 1.98, 19.189], [-5.052, 4.924, 19.231], [-1.917, 4.927, 20.084], [-11.252, 1.977, 20.034], [-8.132, 4.925, 20.019], [-5.024, 1.972, 20.064], [-2.826, 5.824, 21.316], [-12.171, 2.871, 21.277], [-9.051, 5.824, 21.266], [-5.939, 2.872, 21.301], [-2.825, 4.03, 21.309], [-12.172, 1.081, 21.276], [-9.05, 4.029, 21.274], [-5.939, 1.079, 21.306], [-0.994, 5.823, 21.303], [-10.339, 2.871, 21.275], [-7.225, 5.823, 21.276], [-4.112, 2.872, 21.31], [-0.993, 4.031, 21.31], [-10.339, 1.08, 21.274], [-7.224, 4.03, 21.272], [-4.112, 1.08, 21.318], [-1.908, 4.929, 22.548], [-11.255, 1.972, 22.506], [-8.137, 4.928, 22.51], [-5.033, 1.98, 22.57], [-1.929, 1.974, 23.38], [-11.262, 4.93, 23.32], [-8.114, 1.975, 23.344], [-5.027, 4.928, 23.41], [-1.94, 4.934, 24.193], [-11.264, 1.974, 24.152], [-8.113, 4.934, 24.166], [-5.036, 1.985, 24.244]]}}, {"contact_face": "(110)", "contact_strains_percent": [0.5, 0.1], "area_angstrom2": 49.0, "formula": "Al12As26B52In12La10", "electron_barrier_eV": 1.08, "hole_barrier_eV": 0.28, "interface_energy_J_per_m2": 1.34, "rough_electron_barriers_at_the_semiconductors_upper_and_lower_faces_from_the_field_in_its_middle_eV": [1.16, 1.0], "k_mesh": [4, 4, 1], "largest_force_eV_per_angstrom": 0.026, "relaxation_settled": true, "thickest_mixed_layer_angstrom": 0.0, "contact_atoms": 62, "contact_atoms_over_3.6_angstrom_from_the_semiconductors": 42, "structure_from_the_learned_potential": {"lattice_angstrom": [[4.156, 5.901, 0.0], [-4.156, 5.901, 0.0], [-0.018, -3.0, 39.867]], "species": ["La", "La", "B", "B", "B", "B", "B", "B", "B", "B", "B", "B", "B", "B", "La", "La", "B", "B", "B", "B", "As", "As", "As", "As", "Al", "Al", "As", "As", "In", "In", "Al", "Al", "As", "As", "As", "As", "In", "In", "Al", "As", "Al", "As", "As", "As", "In", "In", "Al", "As", "Al", "As", "As", "As", "In", "In", "Al", "As", "Al", "As", "As", "As", "In", "In", "Al", "Al", "As", "As", "As", "As", "In", "In", "La", "La", "B", "B", "B", "B", "B", "B", "B", "B", "B", "B", "B", "B", "B", "B", "B", "B", "La", "La", "B", "B", "B", "B", "B", "B", "B", "B", "B", "B", "B", "B", "La", "La", "B", "B", "B", "B", "B", "B", "B", "B"], "cartesian_positions_angstrom": [[2.092, 5.328, -17.316], [-2.064, 5.328, -17.316], [1.247, 8.298, -17.364], [1.247, 2.397, -17.364], [-1.231, 8.299, -17.365], [-1.231, 2.398, -17.365], [0.008, 9.178, -16.471], [0.008, 3.277, -16.471], [0.01, 1.515, -16.472], [0.01, 7.416, -16.472], [0.011, 4.522, -15.329], [0.011, 10.423, -15.329], [0.011, 0.384, -15.232], [0.011, 6.285, -15.232], [-2.07, 8.263, -14.546], [2.085, 8.263, -14.546], [1.284, 5.392, -14.526], [-2.871, 5.392, -14.526], [2.893, 5.394, -14.523], [-1.263, 5.394, -14.523], [0.01, 4.301, -13.167], [0.01, 10.202, -13.167], [-2.072, 7.321, -11.56], [2.083, 7.32, -11.56], [0.004, 11.929, -11.233], [0.004, 6.027, -11.233], [0.007, 4.542, -9.296], [0.006, 10.443, -9.296], [2.084, 8.847, -9.417], [-2.072, 8.846, -9.417], [0.002, 5.915, -7.248], [0.002, 11.817, -7.248], [2.081, 7.264, -7.297], [-2.075, 7.264, -7.296], [0.0, 10.455, -5.194], [0.0, 4.554, -5.194], [2.078, 2.951, -5.194], [2.078, 8.852, -5.194], [4.156, 5.901, -3.117], [-2.078, 7.249, -3.117], [0.0, 5.901, -3.117], [2.078, 7.249, -3.117], [0.0, 10.455, -1.039], [0.0, 4.554, -1.039], [2.078, 2.951, -1.039], [2.078, 8.852, -1.039], [4.156, 5.901, 1.039], [-2.078, 7.249, 1.039], [0.0, 5.901, 1.039], [2.078, 7.249, 1.039], [0.0, 10.455, 3.117], [0.0, 4.554, 3.117], [2.078, 2.951, 3.117], [2.078, 8.852, 3.117], [4.156, 5.901, 5.194], [-2.078, 7.249, 5.194], [0.0, 5.901, 5.194], [2.078, 7.249, 5.194], [-0.002, 10.438, 7.243], [-0.002, 4.537, 7.243], [2.075, 8.837, 7.297], [-2.081, 8.837, 7.297], [-0.006, 11.748, 9.321], [-0.006, 5.847, 9.321], [2.073, 7.206, 9.378], [-2.083, 7.206, 9.378], [-0.006, 4.566, 11.387], [-0.006, 10.468, 11.388], [-2.085, 8.761, 11.496], [2.07, 8.762, 11.497], [-2.091, 5.327, 13.811], [2.065, 5.325, 13.811], [-1.307, 8.234, 13.92], [-1.307, 2.332, 13.92], [1.286, 2.332, 13.924], [1.286, 8.233, 13.924], [-0.012, 1.438, 14.478], [-0.012, 7.34, 14.478], [-0.01, 3.204, 14.543], [-0.01, 9.106, 14.543], [-0.011, 0.26, 15.693], [-0.011, 6.161, 15.693], [-0.01, 4.406, 15.711], [-0.01, 10.308, 15.711], [2.908, 5.299, 16.598], [-1.247, 5.299, 16.598], [-2.929, 5.3, 16.599], [1.227, 5.3, 16.599], [-2.08, 8.251, 16.575], [2.076, 8.252, 16.574], [-0.008, 10.326, 17.484], [-0.008, 4.425, 17.484], [-0.01, 0.288, 17.471], [-0.01, 6.189, 17.471], [-0.009, 9.135, 18.68], [-0.009, 3.234, 18.68], [-0.009, 7.379, 18.674], [-0.008, 1.478, 18.674], [-1.248, 8.254, 19.559], [-1.248, 2.353, 19.559], [1.229, 8.254, 19.561], [1.229, 2.353, 19.561], [-2.079, 5.291, 19.555], [2.076, 5.291, 19.555], [-0.008, 7.377, 20.435], [-0.008, 1.476, 20.435], [-0.01, 9.133, 20.44], [-0.01, 3.231, 20.44], [-0.01, 6.186, 21.63], [-0.01, 0.284, 21.63], [-0.009, 4.423, 21.628], [-0.009, 10.324, 21.628]]}, "structure_relaxed_in_r2scan": {"lattice_angstrom": [[4.156, 5.901, 0.0], [-4.156, 5.901, 0.0], [-0.013, -3.002, 39.826]], "species": ["La", "La", "B", "B", "B", "B", "B", "B", "B", "B", "B", "B", "B", "B", "La", "La", "B", "B", "B", "B", "As", "As", "As", "As", "Al", "Al", "As", "As", "In", "In", "Al", "Al", "As", "As", "As", "As", "In", "In", "Al", "As", "Al", "As", "As", "As", "In", "In", "Al", "As", "Al", "As", "As", "As", "In", "In", "Al", "As", "Al", "As", "As", "As", "In", "In", "Al", "Al", "As", "As", "As", "As", "In", "In", "La", "La", "B", "B", "B", "B", "B", "B", "B", "B", "B", "B", "B", "B", "B", "B", "B", "B", "La", "La", "B", "B", "B", "B", "B", "B", "B", "B", "B", "B", "B", "B", "La", "La", "B", "B", "B", "B", "B", "B", "B", "B"], "cartesian_positions_angstrom": [[2.085, 5.347, -17.287], [-2.071, 5.347, -17.287], [1.254, 8.297, -17.349], [1.254, 2.396, -17.349], [-1.24, 8.297, -17.349], [-1.24, 2.396, -17.349], [0.007, 9.18, -16.444], [0.007, 3.279, -16.444], [0.007, 1.517, -16.444], [0.007, 7.418, -16.444], [0.007, 4.503, -15.291], [0.007, 10.404, -15.291], [0.007, 0.387, -15.202], [0.007, 6.288, -15.202], [-2.071, 8.282, -14.488], [2.085, 8.282, -14.488], [1.268, 5.388, -14.503], [-2.887, 5.388, -14.503], [2.902, 5.389, -14.503], [-1.254, 5.389, -14.503], [0.007, 4.241, -13.126], [0.007, 10.142, -13.126], [-2.074, 7.318, -11.556], [2.082, 7.318, -11.556], [0.004, 11.935, -11.254], [0.004, 6.034, -11.254], [0.003, 4.544, -9.302], [0.003, 10.445, -9.302], [2.081, 8.841, -9.411], [-2.075, 8.841, -9.411], [0.002, 5.914, -7.25], [0.002, 11.815, -7.25], [2.079, 7.266, -7.296], [-2.076, 7.266, -7.296], [0.0, 10.455, -5.194], [0.0, 4.554, -5.194], [2.078, 2.951, -5.194], [2.078, 8.852, -5.194], [4.156, 5.901, -3.117], [-2.078, 7.249, -3.117], [0.0, 5.901, -3.117], [2.078, 7.249, -3.117], [0.0, 10.455, -1.039], [0.0, 4.554, -1.039], [2.078, 2.951, -1.039], [2.078, 8.852, -1.039], [4.156, 5.901, 1.039], [-2.078, 7.249, 1.039], [0.0, 5.901, 1.039], [2.078, 7.249, 1.039], [0.0, 10.455, 3.117], [0.0, 4.554, 3.117], [2.078, 2.951, 3.117], [2.078, 8.852, 3.117], [4.156, 5.901, 5.194], [-2.078, 7.249, 5.194], [0.0, 5.901, 5.194], [2.078, 7.249, 5.194], [-0.001, 10.44, 7.244], [-0.001, 4.539, 7.244], [2.077, 8.838, 7.295], [-2.079, 8.838, 7.295], [-0.002, 11.745, 9.33], [-0.002, 5.844, 9.33], [2.076, 7.202, 9.362], [-2.08, 7.202, 9.362], [-0.003, 4.594, 11.407], [-0.003, 10.496, 11.407], [-2.081, 8.76, 11.464], [2.075, 8.76, 11.464], [-2.084, 5.328, 13.758], [2.072, 5.328, 13.758], [-1.302, 8.244, 13.914], [-1.302, 2.343, 13.914], [1.289, 2.343, 13.915], [1.289, 8.244, 13.915], [-0.006, 1.444, 14.492], [-0.007, 7.345, 14.492], [-0.006, 3.222, 14.543], [-0.006, 9.123, 14.543], [-0.006, 0.28, 15.735], [-0.006, 6.182, 15.735], [-0.006, 4.398, 15.752], [-0.006, 10.299, 15.752], [2.907, 5.3, 16.63], [-1.249, 5.3, 16.63], [-2.919, 5.3, 16.63], [1.236, 5.3, 16.63], [-2.084, 8.246, 16.529], [2.071, 8.246, 16.53], [-0.006, 10.328, 17.517], [-0.006, 4.426, 17.517], [-0.006, 0.282, 17.51], [-0.006, 6.183, 17.51], [-0.006, 9.138, 18.687], [-0.006, 3.236, 18.687], [-0.006, 7.371, 18.687], [-0.006, 1.47, 18.687], [-1.25, 8.256, 19.561], [-1.25, 2.355, 19.561], [1.238, 8.256, 19.561], [1.238, 2.355, 19.561], [-2.084, 5.298, 19.532], [2.071, 5.298, 19.532], [-0.006, 7.375, 20.443], [-0.006, 1.474, 20.443], [-0.006, 9.14, 20.439], [-0.006, 3.239, 20.439], [-0.006, 6.191, 21.617], [-0.006, 0.289, 21.617], [-0.006, 4.427, 21.606], [-0.006, 10.328, 21.606]]}}], "notes_on_the_results": {"notes": ["in cells 1 and 2 the two interfaces together are rich in the semiconductor's anions, as the search could choose among a face's endings and add atoms; a real contact with fewer to draw on could have another barrier", "the search could add or remove atoms at the chemical potentials given, as if from a reservoir, and the interface energy includes what that gained; had the two crystals been their only source, with pure elements left over or the alloy's proportions shifted, the same cells would give 2.08 J/m², or less if those elements reacted in turn"]}, "run_times": ["structure search with the learned potential PET-MAD, 3 runs (112 to 175 atoms): 868 to 1,222 s each on 16 vCPUs (AMD EPYC).", "r²SCAN relaxation in our DFT code, 2 runs (112 to 172 atoms): 114 to 392 s each on 16 vCPUs (AMD EPYC, Intel Xeon).", "r²SCAN single point in our DFT code (172 atoms): 466 s on 16 vCPUs (AMD EPYC).", "r²SCAN single point in our DFT code (112 atoms): 242 s on 16 vCPUs (Intel Xeon)."]}